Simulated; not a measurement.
{"formula": "FrTl2F7", "space_group": "Cmmm", "property": "spin–orbit splittings at the band edges", "method": {"name": "r²SCAN with spin–orbit coupling", "program": "dft", "known_error": "In our tests on 11 semiconductors with no atom heavier than tellurium, r²SCAN's split-off energies were typically 5% under the measured ones (in Carrier and Wei, arXiv:cond-mat/0403409), while its gaps are usually too narrow, and its spin splittings have had only one test against measurement (Sakano et al., arXiv:1205.3005)."}, "notes": ["The bands, and so the gap, were made self-consistent with spin–orbit coupling, with no atom moved.", "The crystal has an inversion, which with time reversal keeps every level twofold, so no band's spins are split.", "Coordinates of k are in the reciprocal axes of the conventional cell.", "The remaining notes are on the crystal's structure and ground state.", "Nearly all the compounds of Fr from which the hull is built are copies of like elements' compounds, so a missing competing phase is likelier than usual.", "The gap of a halide in r²SCAN is typically 25 to 35% too narrow, by our tests.", "With spin–orbit coupling a gap in r²SCAN is usually too narrow, so it needn't be nearer the real one than the gap without."], "values": {"r²SCAN_gap_without_the_coupling_eV": 2.6, "r²SCAN_gap_with_the_coupling_eV": 2.37, "valence_top_at": "zone-boundary point k = (0, 1, 0.5)", "conduction_bottom_at": "Γ", "valence_spin_splitting_meV": 0, "valence_spin_splitting_coefficient_α_eV_Å": 0, "conduction_spin_splitting_meV": 0, "conduction_spin_splitting_coefficient_α_eV_Å": 0}, "structure": {"cell": {"a": 6.847, "b": 11.731, "c": 4.401}, "sites": [["Fr", "2a", 0, 0, 0], ["Tl", "4j", 0, 0.3101, 0.5], ["F", "2c", 0.5, 0, 0.5], ["F", "4i", 0, 0.299, 0], ["F", "8q", 0.1891, 0.1486, 0.5]], "relaxed_in": "r²SCAN", "starting_structure": "a guess, made by putting other elements into another crystal's structure, with its cell estimated from like compounds, by learned potentials and a fit to DFT's volumes"}, "ground_state": {"method": "r²SCAN", "program": "dft", "energy_above_hull_meV_per_atom": 0, "magnetic_order": "none"}, "notes_on_the_results": {"notes": ["Without the coupling, neither edge is a threefold level that lies clear of the other bands, so no split-off energy is given."]}, "run_times": {"this_property": ["r²SCAN+SOC single point with band energies (10 atoms, 48 k-points, with a search for the band edges over many further k-points): 85 s on 16 vCPUs (Intel Xeon)."]}}